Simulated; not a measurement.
{"material": "amorphous As₂₈Se₇₂", "nominal_atomic_percent": {"As": 28.0, "Se": 72.0}, "how_its_cells_were_made": "A learned potential (a NEP) cooled 6 melts of about 100 atoms (starting temperature 1200 K) at 0.7 K/ps, under 0.3 GPa, and another, PET-MAD, annealed them. VASP, in r²SCAN+rVV10 without spin, then relaxed each glass's atoms and volume at 0 K. The melts were cooled under a load, which was chosen to bring six trial glasses near their measured densities. So fast a quench leaves more disorder than a real glass has, and the composition may really crystallise or unmix.", "cell": "Number 4 of 6. One cell's values scatter about the glass's.", "atoms_in_the_cell": {"As": 28, "Se": 72}, "structure": {"method": "A learned potential's quench, last relaxed in r²SCAN+rVV10 by our DFT code.", "cubic_cell_side_angstrom": 14.38, "positions_angstrom": {"As": [[10.06, 8.39, 6.13], [4.49, 0.23, 5.58], [14.37, 14.06, 10.65], [6.32, 4.49, 8.9], [14.36, 7.83, 11.21], [8.79, 12.72, 2.67], [12.08, 10.31, 0.1], [5.55, 8.42, 13.4], [2.74, 6.51, 12.93], [13.55, 9.58, 7.99], [0.04, 4.99, 14.28], [11.38, 7.11, 12.84], [7.08, 6.79, 5.54], [13.64, 13.25, 6.81], [3.84, 13.56, 14.28], [11.68, 10.76, 3.66], [7.96, 12.11, 11.7], [7.11, 1.12, 10.12], [2.58, 6.21, 3.93], [12.1, 2.49, 1.01], [8.47, 11.22, 8.26], [11.39, 1.82, 4.8], [4.53, 7.68, 8.14], [3.28, 2.06, 8.13], [11.41, 14.13, 12.19], [9.47, 1.8, 7.74], [6.89, 9.71, 3.39], [5.67, 10.2, 10.58]], "Se": [[4.24, 4.75, 4.9], [13.74, 1.61, 4.34], [8.55, 11.16, 4.49], [12.42, 1.1, 10.43], [3.69, 12.33, 5.83], [14.02, 10.78, 2.88], [1.75, 4.94, 11.4], [10.98, 4.18, 4.36], [14.24, 8.49, 2.37], [11.8, 1.94, 7.13], [4.58, 0.61, 3.2], [0.41, 11.09, 6.59], [5.57, 2.96, 10.64], [12.28, 6.75, 10.65], [2.41, 4.84, 0.26], [3.68, 8.95, 10.03], [7.05, 8.26, 10.18], [9.21, 12.5, 13.61], [5.89, 8.87, 5.4], [13.91, 2.66, 13.86], [6.76, 2.88, 1.6], [1.57, 1.43, 11.27], [0.03, 10.0, 10.22], [4.06, 8.28, 0.91], [3.11, 10.45, 0.94], [2.44, 1.41, 5.97], [6.32, 2.89, 7.06], [9.25, 12.94, 9.81], [7.74, 8.07, 0.1], [8.46, 3.38, 6.17], [10.81, 4.65, 0.9], [9.04, 7.27, 4.24], [13.78, 5.31, 2.25], [6.18, 5.41, 3.76], [6.9, 12.06, 1.28], [11.39, 12.38, 6.79], [13.75, 13.65, 4.42], [9.32, 6.06, 12.02], [7.83, 0.08, 4.05], [5.13, 6.18, 12.65], [10.97, 6.46, 7.34], [8.97, 4.54, 13.8], [2.97, 12.49, 12.25], [9.52, 3.4, 9.55], [1.08, 2.36, 9.19], [9.08, 1.92, 11.34], [2.63, 12.75, 7.95], [6.51, 1.44, 14.04], [10.72, 0.86, 14.34], [4.19, 1.51, 13.69], [10.65, 9.5, 1.83], [6.25, 13.9, 11.7], [8.56, 1.89, 2.69], [2.4, 1.11, 2.48], [9.1, 9.28, 9.67], [6.12, 11.22, 8.4], [1.71, 10.8, 13.44], [4.04, 14.32, 9.0], [1.39, 6.5, 6.01], [2.42, 8.33, 7.0], [7.56, 6.0, 1.0], [12.15, 8.88, 5.1], [12.37, 5.43, 5.78], [10.83, 9.45, 12.63], [13.57, 13.19, 12.75], [4.06, 5.39, 8.69], [13.91, 8.6, 0.03], [1.12, 4.31, 3.49], [1.25, 6.48, 9.68], [5.36, 11.51, 3.06], [1.78, 13.6, 1.24], [11.83, 11.14, 8.74]]}}, "density": {"method": "The volume that VASP's r²SCAN+rVV10 gave after the learned potential's quench.", "known_error": "It was about 4% under the measured density in 32 chalcogenide glasses and films.", "g_per_cm3": 4.35}, "thermal_conductivity": {"method": "Calculated by the harmonic theory of Allen and Feldman, in r²SCAN+rVV10 without spin, by our plane-wave PAW DFT code. That relaxed the cell's atoms again at its volume, to 0.003 eV/Å, and found its force constants by perturbation theory, at 300 eV and Γ. They were interpolated to 4×4×4 wavevectors, with the long-ranged forces of the Born charges. A mode's diffusivity sums its couplings to the others by the heat flux, and we gave that sum's delta function a Gaussian's standard deviation of 0.37 meV, which is four spacings of the lower half of the modes. The modes have Bose–Einstein statistics, and the structure is frozen at every temperature. Anharmonicity, the long free paths of sound waves, any electrons' heat and a film's interfaces are left out.", "known_error": "It usually reads low, and it failed its check on changes. For about 35 chalcogenide glasses and films at room temperature, it gave a median of about 0.75 of the measured value, and 0.6 to 1.15 for eight in ten. Most bulk selenides read about 0.7, as did Ge₂Sb₂Te₅, the best-measured film, while one laboratory's films and two Te-rich glasses mostly read high. It followed the changes among bulk Ge–Ga–Se glasses, but among like tellurides it did worse than assuming none. Other temperatures are unchecked, and many such glasses soften or crystallise below 600 K.", "at_300_k_w_per_m_k": 0.14, "along_x_y_and_z_at_300_k_w_per_m_k": [0.143, 0.139, 0.138], "by_temperature_w_per_m_k": {"100 K": 0.127, "150 K": 0.134, "200 K": 0.137, "250 K": 0.139, "300 K": 0.14, "400 K": 0.141, "500 K": 0.142, "600 K": 0.142}}, "dielectric_response": {"method": "Perturbation theory in r²SCAN+rVV10 by our DFT code, on one shifted k-point, with the ions' part from the harmonic modes at Γ. One soft mode can dominate that part in a cell.", "known_error": "These weren't checked against measurements, and defect levels in a quenched cell's gap can inflate them. In 99 chalcogenide cells the electronic constant was a median 6% above that of a method in VASP, and the static one 9%.", "electronic_dielectric_constant": 7.95, "static_dielectric_constant": 11.1, "mean_born_charges_e": {"As": 1.68, "Se": -0.65}}, "run_times": ["r²SCAN+rVV10 relaxation, perturbation theory with a field and Allen–Feldman sums in our DFT code (100 atoms): 1,120 s on 16 vCPUs (AMD EPYC)."]}